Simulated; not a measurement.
{"formula": "K2O2", "space_group": "Cmce", "property": "relaxed structure and ground state", "method": {"name": "SCAN", "program": "VASP 6.6.1", "in_general": "The crystal is relaxed with density functional theory in VASP, a plane-wave PAW code, using SCAN, a meta-GGA functional, with spin. DFT starts from a learned potential's guess (PET-MAD or PET-OMat) where that lies near the starting structure, and from the starting structure too where the guess goes far. A few collinear magnetic orders are tried wherever a moment survives, and the relaxation keeps the starting symmetry unless such an order lowers it. All this is at 0 K, for perfectly ordered crystals, without zero-point energy, spin–orbit coupling, a Hubbard U or long-range dispersion forces. VASP gives the energies, forces and stresses, and our own optimiser moves the atoms and the cell, with the stress corrected for the finite cutoff."}, "notes": ["Its formula, as written here, counts as 2 formula units."], "values": {"volume_Å3_per_atom": 18.55, "density_g_per_cm3": 2.47, "formation_energy_eV_per_atom": -1.219, "band_gap_eV": 2.98, "least_direct_gap_eV": 3.05, "magnetic_order": "none"}, "structure": {"cell": {"a": 6.664, "b": 6.923, "c": 6.435}, "sites": [["K", "8e", 0.25, 0.1589, 0.25], ["O", "8f", 0, 0.0886, 0.5688]], "relaxed_in": "SCAN", "starting_structure": "a measured one from the Crystallography Open Database", "before_relaxation": {"space_group": "Cmce", "cell": {"a": 6.736, "b": 7.001, "c": 6.479}, "sites": [["K", "8e", 0.25, 0.16, 0.25], ["O", "8f", 0, 0.088, 0.566]]}}, "measured": ["Measured at an unlisted temperature: a = 6.736 Å, b = 7.001 Å and c = 6.479 Å (Wyckoff, Crystal Structures, volume 1, 1963; COD 9008989). The relaxed volume is 2.8% smaller. In the measured cell, the relaxed fractional coordinates put every atom within 0.02 Å of its measured place."], "notes_on_the_results": {"notes": ["Relaxed K₂O₂ (its formula unit is taken as KO): space group Cmce, 8 atoms in the primitive cell, 18.55 Å³ per atom, 2.47 g/cm³", "Neighbours: K has 6 O (2 at 2.66, 2 at 2.68 and 2 at 2.69 Å). O has 1 O at 1.51 Å and 6 K (2 at 2.66, 2 at 2.68 and 2 at 2.69 Å). The shortest K–K distance is 3.33 Å.", "Formation energy: −1.219 eV per atom, from bcc K (space group Im-3m) and O₂ molecules.", "Magnetism: no moments survive from a start with parallel spins.", "Band gap (SCAN): 2.98 eV, indirect, from the zone-boundary point k = (0, 1, 0) to a point near k = (0, 0.33, 0). The least direct gap is 3.05 eV, at a point near k = (0, 0.34, 0). Here k is in the reciprocal axes of the conventional cell."]}, "run_times": {"this_calculation": ["VASP, SCAN single point, 2 runs (8 atoms): 1.9 min (32 k-points, spin-polarised, light settings) and 1.9 min (144 k-points) on 4 vCPUs (AMD EPYC).", "The learned potential PET-OMat, finite-difference Hessian to precondition DFT's relaxation (8 atoms): 11 s on 4 vCPUs (AMD EPYC).", "VASP, SCAN relaxation (8 atoms, 32 k-points, 3 steps): 3.5 min on 4 vCPUs (AMD EPYC).", "VASP, SCAN single point with band energies (8 atoms, 72 k-points, bands at 136 k-points): 8.3 min on 4 vCPUs (AMD EPYC).", "Together these used 63 vCPU-minutes."]}}